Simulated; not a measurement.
{"formula": "SrBe2F6", "space_group": "C2/c", "property": "Bader charges", "method": {"name": "r²SCAN, with Bader's analysis of the density", "program": "our DFT code", "known_error": "In our tests on over 100 crystals, our DFT code's and VASP's mean charges of an element differed by 0.01 e in the median, and by about 0.3 e at most, in perchlorates, where our DFT code's match a calculation with all the electrons."}, "notes": ["A Bader charge is not an oxidation state: in a salt it's usually smaller, and in an alloy it also counts how the atoms share the space.", "Our own script averages the atoms' charges, and gives any maximum of the density on a bond between two like atoms of a non-metal or metalloid to those atoms.", "The remaining notes are on the crystal's structure and ground state.", "The gap of a halide in r²SCAN is typically 25 to 35% too narrow, by our tests."], "caution": "The crystal's structure or ground state is in some doubt; see the notes after the results.", "values": {"mean_charges_e": {"Sr": 1.77, "Be": 1.78, "F": -0.89}, "mean_basin_volumes_Å3": {"Sr": 16.9, "Be": 1.3, "F": 13.9}}, "structure": {"cell": {"a": 11.274, "b": 9.219, "c": 4.852, "beta": 125.36}, "sites": [["Sr", "4e", 0, 0.1854, 0.25], ["Be", "8f", 0.1974, 0.4326, 0.0198], ["F", "8f", 0.139, 0.0431, 0.7749], ["F", "8f", 0.1329, 0.4386, 0.628], ["F", "8f", 0.1582, 0.2947, 0.1161]], "relaxed_in": "r²SCAN", "starting_structure": "a calculated one from the Alexandria database"}, "ground_state": {"method": "r²SCAN", "program": "our DFT code", "energy_above_hull_meV_per_atom": 55, "magnetic_order": "none"}, "notes_on_the_results": {"notes": ["The remaining notes are on the crystal's structure and ground state.", "The crystal's relaxation moved far from the starting structure."]}, "run_times": {"this_property": ["Our DFT code, r²SCAN single point with Bader charges (18 atoms, 196 k-points): 7 s on 16 vCPUs (Intel Xeon)."]}}